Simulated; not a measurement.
{"formula": "La2GaSe", "space_group": "Cmcm", "property": "Bader charges", "method": {"name": "r²SCAN+rVV10, with Bader's analysis of the density", "program": "our DFT code", "known_error": "In our tests on over 100 crystals, our DFT code's and VASP's mean charges of an element differed by 0.01 e in the median, and by about 0.3 e at most, in perchlorates, where our DFT code's match a calculation with all the electrons."}, "notes": ["Sites are numbered by element in the order of the structure's list, and are given only where an element's atoms differ by 0.05 e or more.", "A Bader charge is not an oxidation state: in a salt it's usually smaller, and in an alloy it also counts how the atoms share the space.", "Our own script averages the atoms' charges, and gives any maximum of the density on a bond between two like atoms of a non-metal or metalloid to those atoms.", "Electrons between the atoms, as in an electride, count as an atom's unless the density has a maximum there."], "values": {"mean_charges_e": {"La": 1.41, "Ga": -1.29, "Se": -1.52}, "charges_of_unlike_sites_e": {"La1": 1.31, "La2": 1.5}, "mean_basin_volumes_Å3": {"La": 25.3, "Ga": 29.4, "Se": 33.4}}, "structure": {"cell": {"a": 4.463, "b": 23.947, "c": 4.243}, "sites": [["La", "4c", 0, 0.0656, 0.25], ["La", "4c", 0, 0.3169, 0.25], ["Ga", "4c", 0, 0.4654, 0.25], ["Se", "4c", 0, 0.1912, 0.25]], "relaxed_in": "r²SCAN+rVV10", "starting_structure": "a calculated one from the Alexandria database"}, "ground_state": {"method": "r²SCAN+rVV10", "program": "our DFT code", "energy_above_hull_meV_per_atom": 32, "magnetic_order": "none"}, "run_times": {"this_property": ["Our DFT code, r²SCAN+rVV10 single point with Bader charges (8 atoms, 480 k-points): 19 s on 16 vCPUs (AMD EPYC)."]}}